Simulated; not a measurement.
{"material": "amorphous La₂O₃", "defect": "Sc in place of La", "method": "These results are calculated by density functional theory, in the hybrid HSE06 unless a key names another functional. The film is modelled by 6 periodic cells, with no surface, which were chosen from 9 for a low energy and a wide gap. First the learned potential PET-MAD-S 1.6 quenched them from the melt at about 400 K/ps, with springs to keep hot anions from pairing. r²SCAN then aged each by keeping whichever of over 100 local disturbances lowered it, and r²SCAN+rVV10 relaxed it to zero stress. Plain r²SCAN then relaxed its atoms once more. Each site is a random La atom of a cell. The film only relaxes about the defect, and isn't melted or annealed with it, so an impurity that was there during growth may be bonded otherwise. Our plane-wave PAW DFT code relaxed each charge at fixed volume and spin, first in r²SCAN (500 eV) from distorted starts and from the neighbouring charges' structures, and then in HSE06 (450 eV) from the best of those, at Γ. Spin–orbit coupling and zero-point motion are left out. Charged cells have Kumagai and Oba's correction, and vertical levels that of Gake et al., both in our own code, with the film's dielectric constants from perturbation theory in r²SCAN, at Γ in one to three of its cells.", "known_error": "In our tests, mostly on vacancies, H and main-group guests in oxides and nitrides, a site's thermodynamic level in HSE06 moved by 0.05 eV in VASP at the same structures (root mean square), by 0.2 in a cell four times as large, and by 0.2 with 60% more starts, which moved a mean of six sites by 0.1. Most hardly moved, and a few by 1 eV or more. Those starts moved HSE06's vertical levels by 0.4 eV, and formation energies in both HSE06 and r²SCAN by 0.2, apart from two sites in Si₃N₄. Where we compared them, HSE06's gaps of such cells lay from about 1.5 eV under measured ones (SiO₂ and AlN) to about 1 over (Nb₂O₅), so whether a level near an edge is in a real film's gap isn't settled.", "check_against_measurements": "In HSE06, eleven vertical levels in amorphous oxides were 0.9 eV from measured absorption, photoemission and detrapping energies (root mean square), which misses our bar of 0.6, though an absorption also has the attraction that these leave out. The error in a change was 1.2 eV, against 2.1 for predicting none. HSE06's thermodynamic levels in two silicate glasses failed against redox potentials in melts: under 80% of pairs were in order, and changes were worse than predicting none. A melt compensates each charge and these cells don't, and the errors follow the defect's charge, by about 1 eV for each unit.", "definitions": "A level is the Fermi level at which two relaxed charges are equal in energy, whatever barrier lies between them. A vertical level keeps the atoms of its first charge, and has no attraction between electron and hole. Each method's edges are its own highest filled and lowest empty levels of the same cell with nothing added. They can be tail states, and they and the film's own traps can lie on the miscoordinated atoms that a fast quench leaves. U is the level at which a charge gains an electron less that at which it loses one. It is given only at sites where every carrier is on or beside the defect, and the spin on the Sc changes in both steps with no bond between anions made or broken, so its mean needn't be the difference of the mean levels. A carrier counts as spread if under about half of it lies in a sphere of 15 atoms' volume. So small a cell can't hold a shallow, hydrogen-like state. A state with no unpaired electron is spin-restricted. Each method has its own state of each charge, which is the lowest that it found, except that one with a spread carrier has to be 0.7 eV lower to count, and one with a carrier trapped elsewhere 0.5 eV. Charges that weren't tried can be lower, as the film itself can trap further carriers. A bond is any contact within 0.45 Å of the covalent radii's sum that no third atom bridges at over 80°. Formation energies have the Fermi level at the method's own valence edge, and exchange atoms with hcp Sc and double hcp La. They leave out what the glass itself gained, where undoing the defect shows a gain. If the Sc held all the change, its formal valence would be the charge plus 3. An atom's spin or share is that in its Voronoi cell.", "charges_tried": ["+1", "0", "−1"], "site": "4 of 6", "place_angstrom": [8.03, 10.83, 11.3], "bonds_of_the_La_that_was_there_in_r2scan": "O at 2.30, O at 2.31, O at 2.42, O at 2.54, O at 2.62, O at 2.81, O at 2.81 Å", "the_host_cells_atoms_by_number_of_bonds_in_r2scan": {"La": {"5": 1, "6": 29, "7": 12}, "O": {"3": 2, "4": 48, "5": 13}}, "structure_before_relaxing_made_from_the_r2scan_host": {"lattice_angstrom": [[11.757, 0.444, 0.135], [0.454, 12.668, -0.64], [0.139, -0.635, 12.331]], "positions_angstrom": {"La1": [8.71, 5.43, 1.19], "La2": [9.55, 11.95, 7.87], "La3": [7.86, 2.36, 2.75], "La4": [1.95, 3.36, 6.98], "La5": [11.93, 8.4, 2.04], "La6": [4.25, 1.99, 0.21], "La7": [7.84, 1.66, 11.31], "La8": [10.74, 0.7, 5.07], "La9": [5.92, 7.7, 11.26], "La10": [7.96, 8.59, 8.49], "La11": [1.58, 0.22, 9.69], "La12": [5.89, 8.88, 5.01], "La13": [4.77, 3.44, 4.09], "La14": [8.48, 4.96, 9.33], "La15": [11.64, 6.86, 7.69], "La16": [9.58, 9.23, 5.08], "La17": [0.75, 4.05, 10.49], "La18": [1.77, 1.39, 3.23], "La19": [6.97, 2.6, 7.31], "La20": [8.02, 5.66, 5.15], "La21": [7.64, 12.29, 4.85], "La22": [10.27, 7.35, 11.23], "La23": [2.16, 4.77, 1.53], "La24": [5.25, -0.96, 9.1], "La25": [11.74, 10.65, 10.45], "La26": [5.3, 6.48, 2.18], "La27": [1.14, 10.42, 6.13], "La28": [3.4, 10.69, 11.77], "La29": [4.45, 4.34, 10.56], "La30": [5.99, 12.09, 1.92], "La31": [3.02, 10.23, 2.89], "La32": [3.41, 8.79, 8.27], "La33": [2.44, 7.03, 4.78], "La34": [10.4, 11.67, 1.53], "La35": [8.1, 8.89, 1.88], "La36": [10.56, 2.59, 7.92], "La37": [-0.41, 4.47, 4.18], "La38": [3.42, 0.09, 6.18], "La39": [2.16, 7.85, -0.99], "La40": [11.33, 1.46, 12.9], "La41": [5.42, 6.02, 7.64], "O42": [1.22, 5.28, 5.9], "O43": [2.26, 9.37, 10.19], "O44": [12.27, 3.6, 2.28], "O45": [11.42, 0.79, 2.72], "O46": [8.13, 8.54, 11.21], "O47": [9.83, 7.42, 1.35], "O48": [8.14, 11.16, 1.25], "O49": [3.04, 2.19, 5.17], "O50": [7.15, 7.37, 3.6], "O51": [9.23, 4.46, 3.45], "O52": [9.61, 6.99, 8.87], "O53": [2.68, 3.68, -0.59], "O54": [0.21, 11.49, 8.22], "O55": [11.57, 2.82, 5.55], "O56": [4.14, 5.89, 12.44], "O57": [7.67, 10.12, 3.98], "O58": [8.8, 4.18, 7.06], "O59": [11.78, 2.26, 10.63], "O60": [3.45, 11.12, 7.32], "O61": [9.78, 4.99, 11.3], "O62": [6.14, 4.03, 8.84], "O63": [3.19, -0.22, 2.12], "O64": [0.87, 6.11, 3.08], "O65": [4.05, 6.95, 9.64], "O66": [11.14, 9.86, 0.01], "O67": [1.39, 9.01, 4.0], "O68": [4.2, 7.62, 6.37], "O69": [7.09, 7.39, 6.56], "O70": [13.69, 14.31, 7.12], "O71": [5.5, 10.52, 0.1], "O72": [5.76, 9.51, 9.17], "O73": [6.49, 4.34, 2.66], "O74": [6.12, 1.35, 4.09], "O75": [7.22, -0.28, 10.12], "O76": [0.99, 5.61, 12.44], "O77": [6.4, 1.03, 0.96], "O78": [5.87, 2.76, 11.55], "O79": [8.88, 1.02, 6.71], "O80": [3.78, -0.25, 10.81], "O81": [12.29, 7.08, 9.96], "O82": [5.61, 0.5, 7.2], "O83": [6.84, 6.63, 9.42], "O84": [1.34, 8.31, 6.98], "O85": [6.98, 7.05, 0.62], "O86": [3.42, 2.74, 2.22], "O87": [8.81, 0.43, 3.86], "O88": [9.71, -0.54, 12.38], "O89": [10.12, 6.95, 5.48], "O90": [10.69, 11.2, 5.74], "O91": [6.01, 4.39, 5.95], "O92": [0.95, -0.69, 11.87], "O93": [3.63, 5.39, 3.43], "O94": [8.66, 2.35, 9.26], "O95": [4.29, 8.31, 3.43], "O96": [7.96, 10.53, 6.83], "O97": [9.0, 3.03, 0.78], "O98": [5.02, 11.23, 4.12], "O99": [2.27, 9.46, 0.83], "O100": [10.22, 9.7, 2.94], "O101": [9.67, 10.15, 9.38], "O102": [11.62, 4.51, 8.41], "O103": [2.73, 4.11, 9.02], "O104": [1.92, 11.98, 4.32], "Sc105": [8.03, 10.83, 11.3]}}, "gap_in_hse06_ev": 4.81, "gap_in_r2scan_ev": 3.78, "levels": [{"charges": "+1/0", "above_valence_edge_in_hse06_ev": 0.46, "below_conduction_edge_in_hse06_ev": 4.35, "above_valence_edge_in_r2scan_ev": -0.19, "notes_on_hse06": ["Here the spin changes on the atoms beside the Sc, and hardly on the Sc itself."]}, {"charges": "0/−1", "above_valence_edge_in_hse06_ev": 4.19, "below_conduction_edge_in_hse06_ev": 0.63, "above_valence_edge_in_r2scan_ev": 3.43, "notes_on_hse06": ["Here a carrier lies mainly on the film's atoms beyond the defect's first neighbours at charge −1, in a trap that the film has anyway or that the defect made."]}], "vertical_levels": [{"from_charge": "+1", "to_charge": "0", "above_valence_edge_in_hse06_ev": 2.26, "below_conduction_edge_in_hse06_ev": 2.55}], "states_in_hse06": [{"charge": "+1", "unpaired_electrons": 1, "carriers": "on or beside the defect", "lowest_of_the_charges_tried_at_fermi_levels": "below 0.46 eV", "formation_energy_in_r2scan_ev": -0.38, "correction_included_in_hse06_ev": -0.06, "bonds_of_the_added_Sc": "O at 2.00, O at 2.01, O at 2.04, O at 2.08, O at 2.11 Å", "atoms_with_most_spin": [{"atom": "O46", "spin": 0.58, "from_the_added_atom_angstrom": 2.1, "bonds": "Sc at 2.11, La at 2.50, La at 2.69, La at 2.89, La at 2.92 Å"}, {"atom": "O48", "spin": 0.4, "from_the_added_atom_angstrom": 2.1, "bonds": "Sc at 2.08, La at 2.45, La at 2.49, La at 2.51 Å"}], "other_minima": [{"uncorrected_energy_over_this_in_hse06_ev": -0.21, "unpaired_electrons": 1, "carriers": "some trapped elsewhere in the film"}, {"uncorrected_energy_over_this_in_hse06_ev": 0.26, "unpaired_electrons": 1}], "unpaired_electrons_tried_in_either_method": [1], "starts": {"HSE06": 4, "r²SCAN": 10}, "largest_force_ev_per_angstrom": 0.036, "relaxed_positions_of_atoms_that_moved_over_0.15_angstrom": {"La6": [4.27, 1.97, 0.37], "La7": [7.94, 1.54, 11.28], "La8": [10.63, 0.57, 4.94], "La19": [6.91, 2.6, 7.15], "La24": [5.18, -0.93, 9.34], "La25": [11.83, 10.53, 10.28], "La28": [3.19, 10.69, 11.91], "La29": [4.57, 4.26, 10.61], "La30": [5.99, 11.79, 1.77], "La34": [10.35, 11.65, 1.34], "La36": [10.51, 2.65, 7.71], "O46": [8.14, 8.77, 11.3], "O48": [8.04, 10.97, 0.61], "O53": [2.81, 3.74, -0.49], "O55": [11.48, 2.69, 5.46], "O57": [7.58, 10.21, 3.71], "O59": [11.96, 2.28, 10.89], "O66": [11.04, 9.88, -0.15], "O70": [13.79, 14.39, 7.23], "O71": [5.08, 10.22, 0.39], "O72": [5.75, 9.49, 9.02], "O74": [6.41, 1.82, 4.75], "O75": [7.22, -0.56, 10.44], "O77": [6.21, 1.14, 1.51], "O78": [5.93, 2.55, 11.49], "O80": [3.67, -0.28, 11.01], "O82": [5.62, 0.42, 7.4], "O87": [8.67, 0.27, 3.67], "O88": [9.61, -0.6, 12.17], "O91": [5.95, 4.55, 5.96], "O92": [0.78, -0.82, 11.85], "O94": [8.73, 2.03, 9.18], "O96": [8.11, 10.46, 6.64], "O99": [2.04, 9.38, 0.95], "Sc105": [8.62, 10.79, 10.96]}}, {"charge": "0", "unpaired_electrons": 0, "lowest_of_the_charges_tried_at_fermi_levels": "above 0.46 eV and below 4.19 eV", "formation_energy_in_r2scan_ev": -0.57, "bonds_of_the_added_Sc": "O at 2.02, O at 2.03, O at 2.08, O at 2.12, O at 2.13 Å", "unpaired_electrons_tried_in_either_method": [0], "starts": {"HSE06": 2, "r²SCAN": 14}, "largest_force_ev_per_angstrom": 0.006, "relaxed_positions_of_atoms_that_moved_over_0.15_angstrom": {"La3": [7.8, 2.42, 2.88], "La6": [4.25, 1.97, 0.36], "La7": [7.9, 1.39, 11.39], "La19": [6.89, 2.58, 7.14], "La24": [5.24, -0.99, 9.33], "La25": [11.84, 10.58, 10.36], "La28": [3.26, 10.67, 11.89], "La30": [6.07, 11.85, 1.77], "La34": [10.3, 11.71, 1.41], "O46": [8.11, 8.65, 10.96], "O48": [8.1, 11.11, 0.78], "O57": [7.63, 10.2, 3.78], "O59": [11.95, 2.28, 10.84], "O66": [10.86, 9.94, -0.15], "O70": [13.86, 14.34, 7.22], "O71": [5.15, 10.23, 0.41], "O72": [5.7, 9.43, 8.99], "O74": [6.39, 1.81, 4.75], "O75": [7.22, -0.74, 10.54], "O77": [6.25, 1.23, 1.48], "O78": [5.91, 2.51, 11.46], "O80": [3.71, -0.31, 10.99], "O82": [5.64, 0.39, 7.42], "O87": [8.7, 0.34, 3.76], "O88": [9.65, -0.59, 12.2], "O91": [5.97, 4.55, 5.94], "O94": [8.73, 1.91, 9.29], "O96": [8.12, 10.48, 6.7], "O99": [2.03, 9.4, 0.91], "Sc105": [8.66, 10.6, 11.08]}}, {"charge": "−1", "unpaired_electrons": 1, "carriers": "some trapped elsewhere in the film", "lowest_of_the_charges_tried_at_fermi_levels": "above 4.19 eV", "formation_energy_in_r2scan_ev": 2.86, "correction_included_in_hse06_ev": 0.18, "bonds_of_the_added_Sc": "O at 2.04, O at 2.10, O at 2.10, O at 2.16, O at 2.17, O at 2.29 Å", "atoms_with_most_spin": [{"atom": "La4", "spin": 0.25, "from_the_added_atom_angstrom": 9.1, "bonds": "O at 2.31, O at 2.35, O at 2.35, O at 2.49, O at 2.56, O at 3.14 Å"}, {"atom": "La41", "spin": 0.17, "from_the_added_atom_angstrom": 6.7, "bonds": "O at 2.37, O at 2.39, O at 2.43, O at 2.44, O at 2.45, O at 2.60 Å"}, {"atom": "La13", "spin": 0.13, "from_the_added_atom_angstrom": 7.9, "bonds": "O at 2.36, O at 2.40, O at 2.42, O at 2.45, O at 2.47, O at 2.55 Å"}], "other_minima": [{"uncorrected_energy_over_this_in_hse06_ev": 0.14, "unpaired_electrons": 1}, {"uncorrected_energy_over_this_in_hse06_ev": 0.41, "unpaired_electrons": 1}], "unpaired_electrons_tried_in_either_method": [1], "starts": {"HSE06": 3, "r²SCAN": 10}, "largest_force_ev_per_angstrom": 0.008, "relaxed_positions_of_atoms_that_moved_over_0.15_angstrom": {"La3": [7.7, 2.47, 2.87], "La4": [2.01, 3.52, 7.13], "La6": [4.23, 1.96, 0.41], "La7": [7.9, 1.38, 11.41], "La8": [10.63, 0.62, 4.98], "La13": [4.69, 3.63, 4.26], "La16": [9.55, 9.43, 4.99], "La17": [0.7, 3.94, 10.59], "La19": [6.93, 2.62, 7.14], "La20": [8.09, 5.87, 5.15], "La21": [7.49, 12.34, 4.87], "La24": [5.27, -0.93, 9.38], "La25": [11.94, 10.32, 10.16], "La28": [3.2, 10.67, 11.93], "La30": [6.06, 11.83, 1.77], "La34": [10.26, 11.75, 1.39], "La37": [-0.35, 4.33, 4.13], "La38": [3.43, 0.17, 6.33], "O42": [1.05, 5.28, 5.9], "O43": [2.47, 9.29, 10.24], "O46": [8.08, 8.68, 10.89], "O48": [8.04, 11.13, 0.75], "O51": [9.27, 4.66, 3.47], "O55": [11.47, 2.69, 5.56], "O57": [7.58, 10.29, 3.69], "O59": [11.9, 2.19, 10.85], "O66": [10.49, 10.18, -0.37], "O70": [14.01, 14.44, 7.32], "O71": [5.09, 10.19, 0.45], "O72": [5.74, 9.47, 8.97], "O73": [6.44, 4.5, 2.62], "O74": [6.31, 1.83, 4.77], "O75": [7.3, -0.74, 10.48], "O77": [6.25, 1.23, 1.48], "O78": [5.85, 2.45, 11.41], "O80": [3.7, -0.34, 11.03], "O81": [12.16, 7.68, 10.03], "O82": [5.63, 0.43, 7.44], "O86": [3.39, 2.84, 2.37], "O87": [8.66, 0.39, 3.74], "O88": [9.54, -0.38, 12.26], "O89": [10.05, 7.31, 5.75], "O91": [6.25, 4.6, 5.88], "O92": [0.78, -0.91, 11.85], "O93": [3.62, 5.53, 3.36], "O94": [8.74, 1.95, 9.29], "O96": [8.1, 10.57, 6.64], "O99": [1.92, 9.36, 0.89], "O100": [10.25, 9.81, 2.79], "O101": [9.79, 10.12, 9.21], "O103": [2.6, 4.28, 9.28], "Sc105": [8.79, 10.58, 11.07]}}]}